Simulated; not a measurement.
{"series": "The resistivity of foreign atoms between the sites of VSi2", "what_changes": "the foreign element", "about": "These values are gathered from the members' own records, and the series may have further members that aren't given here. A pair of members is compared in the methods that have both. The methods disagree on it if two put it in opposite orders, each by more than any stated margin, and it's otherwise too close to tell if one is within that margin. Signs are counted likewise. A percentage is null where the mean size is within the margin. Agreement between methods doesn't show that they're right.", "quantities": [{"quantity": "the added resistivity in the dilute limit, in µΩ·cm per at.%, as a mean over directions", "methods_and_checks": ["The cold residual resistivity of a lone relaxed defect, by plane-wave PAW DFT, with no spin–orbit coupling. This method passed its lab check on elemental metals. The main method differed from the measured residual resistivities of 67 solutes and vacancies, in 12 elemental metals, by 30% on average, where our limit for passing is 35%. The 6 vacancies were off by a factor of 1.6 on average (5 too high), and the 12 solutes in cobalt by a factor of 1.6 on average (11 too low). The worst was a magnetic solute, too low by a factor of 4.9 in r²SCAN, but within a quarter in three other functionals. The main method differed from 6 less certain values, among them Ru's only two, by a factor of 2.3 on average. We found no measurement for Rh, Ir or a compound."], "members": [{"member": "H", "note": "Defects add very much in this crystal, as they do in semimetals. The value is only the slope at vanishing concentration, with the pure, cold crystal's Fermi level. A whole at.% would shift and blur the bands, and may add far less, as it may at room temperature.", "r²SCAN": 5.18, "PBEsol": 4.67, "RPBE": 4.75, "LAK": 5.13}, {"member": "B", "note": "Defects add very much in this crystal, as they do in semimetals. The value is only the slope at vanishing concentration, with the pure, cold crystal's Fermi level. A whole at.% would shift and blur the bands, and may add far less, as it may at room temperature.", "r²SCAN": 43.2, "PBEsol": 38.8, "RPBE": 39.5, "LAK": 43.7}, {"member": "C", "note": "Defects add very much in this crystal, as they do in semimetals. The value is only the slope at vanishing concentration, with the pure, cold crystal's Fermi level. A whole at.% would shift and blur the bands, and may add far less, as it may at room temperature.", "r²SCAN": 57.4, "PBEsol": 52.3, "RPBE": 53.8, "LAK": 59.0}, {"member": "N", "note": "Defects add very much in this crystal, as they do in semimetals. The value is only the slope at vanishing concentration, with the pure, cold crystal's Fermi level. A whole at.% would shift and blur the bands, and may add far less, as it may at room temperature.", "r²SCAN": 54.6, "PBEsol": 48.9, "RPBE": 51.0, "LAK": 58.5}, {"member": "O", "note": "Defects add very much in this crystal, as they do in semimetals. The value is only the slope at vanishing concentration, with the pure, cold crystal's Fermi level. A whole at.% would shift and blur the bands, and may add far less, as it may at room temperature. ", "r²SCAN": 49.3, "PBEsol": 45.8, "RPBE": 47.0, "LAK": 50.9}, {"member": "F", "note": "Defects add very much in this crystal, as they do in semimetals. The value is only the slope at vanishing concentration, with the pure, cold crystal's Fermi level. A whole at.% would shift and blur the bands, and may add far less, as it may at room temperature.", "r²SCAN": 50.6, "PBEsol": 47.5, "RPBE": 48.3, "LAK": 51.7}, {"member": "P", "note": "Defects add very much in this crystal, as they do in semimetals. The value is only the slope at vanishing concentration, with the pure, cold crystal's Fermi level. A whole at.% would shift and blur the bands, and may add far less, as it may at room temperature.", "r²SCAN": 74.6, "PBEsol": 68.5, "RPBE": 70.6, "LAK": 76.6}, {"member": "Cl", "note": "Defects add very much in this crystal, as they do in semimetals. The value is only the slope at vanishing concentration, with the pure, cold crystal's Fermi level. A whole at.% would shift and blur the bands, and may add far less, as it may at room temperature.", "r²SCAN": 95.2, "PBEsol": 86.6, "RPBE": 89.0, "LAK": 99.9}], "agreement": {"margin": 0.1, "all methods": {"on_each_member's_sign": {"agree": 8, "disagree": 0}, "on_each_pair's_order": {"agree": 28, "disagree": 0}}, "PBEsol against r²SCAN": {"on_each_member's_sign": {"agree": 8, "disagree": 0}, "on_each_pair's_order": {"agree": 28, "disagree": 0}, "mean_difference": -4.63, "mean_absolute_difference_as_percent_of_the_mean_size": 8.6, "mean_absolute_difference_in_changes_between_members_as_percent_of_their_mean_size": 9.7}, "RPBE against r²SCAN": {"on_each_member's_sign": {"agree": 8, "disagree": 0}, "on_each_pair's_order": {"agree": 28, "disagree": 0}, "mean_difference": -3.27, "mean_absolute_difference_as_percent_of_the_mean_size": 6.1, "mean_absolute_difference_in_changes_between_members_as_percent_of_their_mean_size": 6.5}, "LAK against r²SCAN": {"on_each_member's_sign": {"agree": 8, "disagree": 0}, "on_each_pair's_order": {"agree": 28, "disagree": 0}, "mean_difference": 1.92, "mean_absolute_difference_as_percent_of_the_mean_size": 3.6, "mean_absolute_difference_in_changes_between_members_as_percent_of_their_mean_size": 6.5}}}]}